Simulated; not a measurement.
{"formula": "Cu2CdSiTeS3", "space_group": "Cm", "property": "dielectric response", "method": {"name": "r²SCAN perturbation theory, at 0 K", "program": "dft", "known_error": "In our tests against measurements, in r²SCAN, electronic permittivities over 5, in transition metals' compounds, were typically 16% too high (12 crystals), and static ones under 20 in those compounds were 13% off (10, mostly measured at room temperature)."}, "notes": ["In our tests on crystals that have gaps under 1.5 eV and no Pb or Bi, the electronic permittivity was up to 40% off.", "Our six compounds of Cu had electronic permittivities 15 to 38% too high.", "The indices and the reflectance, at normal incidence, hold well below the gap and above the vibrations, and the polarisability is by Clausius and Mossotti's relation. A single permittivity is a mean over directions, and the single index and the reflectance follow from the mean electronic permittivity. The principal indices are listed lowest first, and the birefringence is their spread.", "Tensors have x along a and y in the plane of a and b, and a Born tensor is that of the atom at its site's listed position, with a row for each direction of the field. An element's sites are numbered in the structure's order.", "The listed frequencies are harmonic, at Γ and transverse, with each degenerate set given once. Stability away from Γ wasn't calculated.", "The static permittivity is for a cell that keeps its shape, so it leaves out any part from a piezoelectric strain.", "The values leave out spin–orbit coupling.", "The remaining notes are on the crystal's structure and ground state.", "r²SCAN puts Cu's and Ag's filled d levels too high, so such a compound's gap is typically 0.6 to 1.1 eV too narrow, and can close."], "caution": "Some of these results are doubtful; see the notes after them.", "values": {"static_permittivity": 10.6, "electronic_permittivity": 7.74, "ionic_permittivity": 2.87, "refractive_index": 2.78, "principal_refractive_indices": [2.734, 2.771, 2.841], "birefringence": 0.107, "reflectance_below_the_gap": 0.222, "electronic_polarisability_Å3_per_formula_unit": 27.9, "static_permittivity_tensor": [[10.9, 0, 0.01], [0, 11.0, 0], [0.01, 0, 9.95]], "electronic_permittivity_tensor": [[7.89, 0, 0.2], [0, 7.47, 0], [0.2, 0, 7.85]], "born_charges_e": [{"site": "Cu", "mean": 0.78, "tensor": [[0.82, 0.11, 0.01], [-0.15, 0.79, -0.02], [0.04, -0.08, 0.74]]}, {"site": "Cd", "mean": 2.4, "tensor": [[2.59, 0, -0.11], [0, 2.66, 0], [-0.06, 0, 1.95]]}, {"site": "Si", "mean": 2.86, "tensor": [[2.68, 0, 0], [0, 2.83, 0], [0.06, 0, 3.07]]}, {"site": "Te", "mean": -1.12, "tensor": [[-1.7, 0, -0.04], [0, -0.54, 0], [-0.12, 0, -1.12]]}, {"site": "S1", "mean": -1.87, "tensor": [[-2.66, 0, 0.35], [0, -1.12, 0], [0.35, 0, -1.83]]}, {"site": "S2", "mean": -1.92, "tensor": [[-1.28, -0.13, -0.11], [0, -2.71, -0.39], [-0.15, -0.38, -1.77]]}], "infrared_active_frequencies_cm-1": [54, 55, 76, 80, 102, 107, 138, 155, 159, 185, 187, 245, 248, 257, 275, 280, 281, 322, 417, 454, 482], "permittivity_that_each_adds": [0.21, 0.25, 0.01, 0.08, 0.01, 0.01, 0.16, 0.41, 0.26, 0.16, 0.03, 0.16, 0.12, 0.05, 0.05, 0.06, 0.02, 0.07, 0.23, 0.29, 0.24], "other_optical_frequencies_cm-1": [], "highest_polar_longitudinal_frequency_cm-1": 505}, "structure": {"cell": {"a": 7.997, "b": 7.938, "c": 6.551, "beta": 125.76}, "sites": [["Cu", "4b", 0, 0.2243, 0], ["Cd", "2a", 0.4897, 0, 0.4568], ["Si", "2a", 0.9613, 0, 0.4619], ["Te", "2a", 0.3454, 0, 0.7517], ["S", "2a", 0.8821, 0, 0.7249], ["S", "4b", 0.3495, 0.2834, 0.2149]], "relaxed_in": "r²SCAN", "starting_structure": "a calculated one from the Open Quantum Materials Database"}, "ground_state": {"method": "r²SCAN", "program": "dft", "energy_above_hull_meV_per_atom": 58, "magnetic_order": "none"}, "notes_on_the_results": {"notes": ["The k-mesh may be coarse for the vibrations. It wasn't refined further, since a small error in their forces would change the static permittivity by under 4%.", "The least direct gap is only 1.08 eV in r²SCAN, whose gaps are usually too narrow, so the electronic permittivity and the figures that grow with it may be too large. In our tests r²SCAN's ε∞ was 7% above measurement in GaAs, but 29% in Cu₂O, whose band edge has d states.", "Of the 2.87 that the ions add to the mean permittivity, 0.41 comes from the vibration at 155 cm⁻¹ (kinetic energy 40% Cd, 38% Te and 13% Cu), 0.29 from that at 454 cm⁻¹ (60% Si and 40% S) and 0.26 from that at 159 cm⁻¹ (51% Cu and 32% Te). The lowest vibration that adds 0.1 or more is at 54 cm⁻¹ (43% Cu, 30% Cd, 14% Te and 12% S), and adds 0.21. The polar vibrations' mean frequency, weighted by what each adds and taken over inverse squares, is 114 cm⁻¹.", "The lowest optical vibration's kinetic energy is 43% Cu, 30% Cd, 14% Te and 12% S, and the highest one's 62% Si and 37% S."]}, "run_times": {"this_property": ["r²SCAN DFPT Γ-point phonons, permittivity and Born charges with their ground state (8 atoms, 128 k-points, 432-point k-mesh for the density and further k-points of its own for the field's response): 1.8 min on 16 vCPUs (AMD EPYC)."]}}